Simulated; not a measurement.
{"formula": "CuMgIn2Te4", "space_group": "I-42m", "property": "electric field gradients and quadrupole couplings", "method": {"name": "r²SCAN+rVV10", "program": "dft", "known_error": "In our tests on 74 crystals, 83 quadrupole couplings of various elements lay typically 10% from the measured ones, and within 25% four times in five, though small ones can be far off."}, "notes": ["The gradients are for atoms at rest. Vzz is the tensor's principal value of largest size. A coupling is the size of eQVzz/h, for the isotope's tabulated quadrupole moment Q (Stone, IAEA, INDC(NDS)-0833, 2021).", "Spin–orbit coupling is left out, which can move the gradients at and beside In and Te. In our tests it moved some heavy elements' by next to nothing, and Bi's in Bi₂Se₃ by over half."], "caution": "Some of these results are doubtful; see the notes after them.", "structure": {"cell": {"a": 6.535, "c": 12.445}, "sites": [["Cu", "2a", 0, 0, 0], ["Mg", "2b", 0, 0, 0.5], ["In", "4d", 0, 0.5, 0.25], ["Te", "8i", 0.2361, 0.2361, 0.1123]], "relaxed_in": "r²SCAN+rVV10", "starting_structure": "a calculated one from the Alexandria database"}, "values": {"sites": {"Cu": {"Vzz_1e21_V_per_m2": -0.04}, "Mg": {"Vzz_1e21_V_per_m2": 0.7, "asymmetry": 0.0, "isotope": "25Mg", "quadrupole_coupling_size_MHz": 3.35, "highest_NQR_line_MHz": 1.0}, "In": {"Vzz_1e21_V_per_m2": -1.46, "asymmetry": 0.0, "isotope": "115In", "quadrupole_coupling_size_MHz": 27.3, "highest_NQR_line_MHz": 4.55}, "Te": {"Vzz_1e21_V_per_m2": 19.4, "asymmetry": 0.84}}}, "ground_state": {"method": "r²SCAN+rVV10", "program": "dft", "energy_above_hull_meV_per_atom": 119, "magnetic_order": "none"}, "notes_on_the_results": {"notes": ["At Cu, a coarser mesh of k-points changes the gradient by 19%.", "By Löwdin's projections, Cu's d orbitals hold 9.85 electrons, and dxy + dx²−y² − (dxz + dyz)/2 − dz² is −0.02, with z along the axis of Vzz. These counts move charge from anions to cations, so they compare only between sites with like neighbours, and to about 0.03 electron. A positive imbalance makes Vzz more positive, but uneven p orbitals, which aren't counted, often outweigh it.", "At Mg, In and Te, a coarser mesh of k-points may change the gradient by up to a quarter, or by 0.04 × 10²¹ V/m² where it is small.", "At Cu the asymmetry comes out as 0.02, with Vzz along c, and 63Cu's coupling and highest NQR line as 0.201 and 0.1 MHz. Only Vzz is given as a value, and it shows only that the gradient is near zero, since in a metal so small a one may be mostly the k-mesh's noise.", "Where the asymmetry is near 1, Vzz's sign and axis say little.", "The remaining notes are on the crystal's structure and ground state.", "The crystal's relaxation began in space group Fmm2 with 8 atoms in the primitive cell, and ended within 0.03 Å of the higher symmetry of space group I-42m."]}, "run_times": {"this_property": ["r²SCAN+rVV10 single point with electric field gradients, 2 runs (8 atoms): 24 s (768 k-points) and 28 s (1,568 k-points) on 16 vCPUs.", "r²SCAN+rVV10 single point (8 atoms, 400 k-points): 16 s on 16 vCPUs (AMD EPYC).", "Together these used 18 vCPU-minutes."]}}